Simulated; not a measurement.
{"material": "Al0.67Sc0.33N with B on 16.7% of the cation sites, as a (0001) film at -1% biaxial strain", "series": ["Wurtzites with 8 B on cation sites, in a cell of 48 formula units, as a film at -1% strain: the host changes", "Al0.67Sc0.33N with n B on cation sites, in a cell of 48 formula units, as a film at -1% strain: the number n changes", "Al0.67Sc0.33N with 8 B on cation sites, in a cell of 48 formula units, as a film: the strain changes", "Al0.67Sc0.33N with 8 X on cation sites, in a cell of 48 formula units, as a film at -1% strain: the element X changes"], "method": "Plane-wave PAW DFT in our DFT code, with static nuclei, in a neutral periodic cell of 48 formula units, Al24Sc16B8N48. Structures were searched with the learned potential PET-MAD, which also proposed the steps, and relaxed on r²SCAN+rVV10's forces at the k-point (¼, ¼, ¼). Values in r²SCAN, PBEsol and LDA are each relaxed again in that functional, on its own lattice, and HSE06's are single points on the r²SCAN+rVV10 structures. Energies, gaps and charges are taken on four k-points that include Γ, after a search for lower electronic states, which also tries spin in the main method, and in the others if the gap is narrow. A gap is between the last filled and the first empty level there, a defect's included. The smooth cutoff is centred at 570 eV, or 510 eV in HSE06. The film is a bulk cell with no surfaces, whose plane is held at this strain from the same composition's stress-free wurtzite phase (positive is tensile). Its height is free. The cations are in one fixed quasi-random arrangement. Coordinations are Hoppe's effective ones, with their weighted bond lengths. The layered structure is the wurtzite's own cell, relaxed with each column's mean buckling held at zero, so it needn't be a minimum. Two cells' levels are lined up by the mean electrostatic potential at their N atoms. There is no vibrational, surface or interface energy.", "known_errors": ["The checks against measurements give mean differences, for r²SCAN+rVV10 unless another method is named. Our marks were set beforehand. A value's is in brackets, and changes between compositions or stresses have to be within 50% of their size, with 80% going the right way.", "The lattice constant a, against AlScN and GaScN films: 0.8% off on 13 values (mark 1%); the changes are 31% off; 9 of 9 go the right way. This met our marks.", "The ratio c/a, against AlScN, AlBN, GaScN and ZnMgO films: 0.9% off on 20 values (mark 1.5%); the changes are 33% off; 12 of 12 go the right way. This met our marks.", "The HSE06 gap, against AlScN, AlBN, AlYN and ZnMgO films: 12% off on 13 values (mark 10%); the changes are 39% off; 7 of 8 go the right way. This missed our marks.", "The dopant's share past which rock salt is lower than wurtzite, against where it first appears in films: 33% off on 4 values (mark 25%). This missed our marks. It's 49% against 35 to 40% in AlScN, 37% against 58% in ZnMgO, and 19% against 30% in AlCrN.", "Other dopants weren't checked, nor the effects of vacancies or strain.", "VASP's r²SCAN+rVV10 differs by 1% on 7 energies (of 339 meV per formula unit on average).", "In undoped crystals, on 33 energies (of 350 meV per formula unit on average), the differences from the RPA are 3% for r²SCAN+rVV10, 5% for r²SCAN, 9% for PBEsol, 6% for LDA and 4% for HSE06.", "A doped cell's stress-free phases are searched twice, the second time harder. So a lower form may remain.", "Another quasi-random arrangement of the dopants changed 36 energies between phases by 5% on average, and 27 meV per formula unit at most."], "energy_over_the_wurtzite_phase_meV_per_formula_unit": {"layered hexagonal (held flat)": {"r²SCAN+rVV10": 233.8, "r²SCAN": 234.6, "PBEsol": 198.0, "LDA": 200.3, "HSE06": 235.9, "methods_agree_on_the_sign": "yes"}}, "lowest_of_these": {"r²SCAN+rVV10": "wurtzite", "r²SCAN": "wurtzite", "PBEsol": "wurtzite", "LDA": "wurtzite", "HSE06": "wurtzite"}, "changes": {"from": "Al0.67Sc0.33N with B on 16.7% of the cation sites, as a (0001) film at 0% biaxial strain", "the layered hexagonal (held flat) phase's energy over the wurtzite phase's, in meV per formula unit": {"r²SCAN+rVV10": 27.0, "r²SCAN": 26.1, "PBEsol": 5.4, "LDA": 19.1, "HSE06": 26.2, "methods_agree_on_the_sign": "yes"}, "the wurtzite phase's gap, in eV": {"r²SCAN+rVV10": -0.01, "r²SCAN": -0.01, "PBEsol": -0.01, "LDA": 0.0, "HSE06": -0.01, "methods_agree_on_the_sign": "too close to tell"}, "the wurtzite phase's last filled and first empty levels, in eV": {"HSE06": [0.06, 0.05]}}, "phases": {"wurtzite": {"search": "PET-MAD relaxed 17 starts, of which 17 kept this phase, and r²SCAN+rVV10 refined 1.", "r²SCAN+rVV10": {"a_A": 3.186, "c_A": 4.901, "c_over_a": 1.538, "mean_u": 0.4037, "least_and_most_buckling_of_a_column_A": [-0.11, 0.78], "volume_per_cation_site_A3": 21.54, "by_element": {"Al": {"coordination": 4.0, "bond_A": 1.891, "bader_charge_e": 2.49}, "Sc": {"coordination": 4.1, "bond_A": 2.084, "bader_charge_e": 1.88}, "B": {"coordination": 3.2, "bond_A": 1.536, "bader_charge_e": 2.24}, "N": {"coordination": 2.8, "bond_A": 1.777, "bader_charge_e": -2.25}}, "mean_stress_in_the_plane_GPa": -3.1}, "r²SCAN": {"a_A": 3.189, "c_A": 4.918}, "PBEsol": {"a_A": 3.19, "c_A": 4.882}, "LDA": {"a_A": 3.167, "c_A": 4.829}, "gap_eV": {"r²SCAN+rVV10": 2.52, "r²SCAN": 2.5, "PBEsol": 2.21, "LDA": 2.2, "HSE06": 3.38}}, "layered hexagonal (held flat)": {"r²SCAN+rVV10": {"a_A": 3.186, "c_A": 4.792, "c_over_a": 1.504, "mean_u": 0.5, "least_and_most_buckling_of_a_column_A": [0.0, 0.0], "volume_per_cation_site_A3": 21.06, "by_element": {"Al": {"coordination": 3.5, "bond_A": 1.854, "bader_charge_e": 2.5}, "Sc": {"coordination": 4.1, "bond_A": 2.059, "bader_charge_e": 1.88}, "B": {"coordination": 2.6, "bond_A": 1.438, "bader_charge_e": 2.25}, "N": {"coordination": 2.4, "bond_A": 1.715, "bader_charge_e": -2.25}}, "mean_stress_in_the_plane_GPa": -14.0}, "r²SCAN": {"a_A": 3.189, "c_A": 4.832}, "PBEsol": {"a_A": 3.19, "c_A": 4.747}, "LDA": {"a_A": 3.167, "c_A": 4.679}, "gap_eV": {"r²SCAN+rVV10": 1.87, "r²SCAN": 1.92, "PBEsol": 1.68, "LDA": 1.59, "HSE06": 2.67}, "last_filled_and_first_empty_levels'_shifts_from_the_wurtzite_phase_eV": {"HSE06": [0.51, -0.2]}}}, "r²SCAN+rVV10_structure_of_the_wurtzite_phase": {"cell_A": [[9.558, 0.0, 0.0], [0.0, 11.036, 0.0], [0.0, 0.0, 9.801]], "fractional_positions": {"Al": "0.0004 0.0157 0.0008; 0.1726 0.2463 0.0090; 0.0046 0.1707 0.2593; 0.9937 0.0226 0.5116; 0.9899 0.1906 0.7533; 0.1572 0.9279 0.2582; 0.9858 0.4939 0.5213; 0.9959 0.6648 0.7257; 0.1644 0.9280 0.7542; 0.3390 0.1679 0.2754; 0.5154 0.4120 0.2544; 0.5171 0.2513 0.5025; 0.3441 0.5013 0.0225; 0.5125 0.7375 0.9973; 0.5285 0.9166 0.2672; 0.5269 0.7417 0.5211; 0.5148 0.9017 0.7462; 0.8270 0.2491 0.9976; 0.6764 0.1658 0.2673; 0.8284 0.2639 0.5092; 0.6716 0.1615 0.7369; 0.8443 0.9248 0.2719; 0.6811 0.4976 0.5179; 0.8424 0.9168 0.7376", "Sc": "0.1546 0.4213 0.2222; 0.0001 0.4869 0.9389; 0.1541 0.7549 0.0020; 0.1381 0.7566 0.4862; 0.3452 0.0014 0.9993; 0.5037 0.2544 0.9921; 0.3498 0.9890 0.4870; 0.3214 0.1729 0.7099; 0.4973 0.4270 0.7442; 0.3450 0.6843 0.2472; 0.3263 0.4915 0.4729; 0.3220 0.6625 0.7460; 0.6799 0.9945 0.0015; 0.8369 0.4252 0.2381; 0.8312 0.7449 0.9809; 0.6988 0.6656 0.2597", "B": "0.1047 0.2832 0.5147; 0.1582 0.4196 0.6981; 0.9965 0.6858 0.2115; 0.6879 0.9603 0.5228; 0.7779 0.4026 0.7789; 0.6519 0.4989 0.9970; 0.8152 0.6958 0.5587; 0.6692 0.6506 0.7720", "N": "0.9986 0.0101 0.1973; 0.1746 0.2297 0.1997; 0.0044 0.1905 0.4575; 0.1312 0.4004 0.4432; 0.0034 0.0224 0.7005; 0.1341 0.2834 0.6656; 0.0008 0.1845 0.9428; 0.1833 0.4129 0.0005; 0.9877 0.5536 0.1917; 0.1367 0.7532 0.2264; 0.9564 0.6596 0.5219; 0.1438 0.9354 0.4463; 0.0317 0.4918 0.7148; 0.1522 0.7669 0.7042; 0.0001 0.6639 0.9169; 0.1598 0.9332 0.9479; 0.3468 0.9899 0.2307; 0.5058 0.2456 0.2089; 0.3508 0.1716 0.4673; 0.5230 0.4194 0.4534; 0.3444 0.9809 0.7015; 0.5136 0.2508 0.6981; 0.3238 0.1735 0.9277; 0.5094 0.4379 0.9553; 0.3490 0.4990 0.2274; 0.5319 0.7617 0.1901; 0.3481 0.6841 0.4641; 0.5549 0.9046 0.4629; 0.2968 0.4768 0.6878; 0.5311 0.7200 0.7124; 0.3388 0.6637 0.9732; 0.5145 0.8955 0.9345; 0.6807 0.0036 0.2099; 0.8400 0.2436 0.1887; 0.6792 0.1788 0.4537; 0.8323 0.4214 0.4479; 0.6752 0.9919 0.6775; 0.8208 0.2793 0.7069; 0.6775 0.1625 0.9284; 0.7862 0.4118 0.9310; 0.6584 0.4993 0.1613; 0.8705 0.7645 0.1973; 0.6925 0.6623 0.4740; 0.8271 0.9433 0.4639; 0.6982 0.5035 0.7086; 0.8052 0.7339 0.7086; 0.6594 0.6346 0.9313; 0.8565 0.9220 0.9272"}}, "run_times": ["one phase's search with PET-MAD, and its r²SCAN+rVV10 relaxations in our DFT code, 2 runs (96 atoms): 191 to 359 s each on 8 vCPUs (AMD EPYC).", "one phase's r²SCAN+rVV10 relaxations in our DFT code as a clamped film, with starts and steps from PET-MAD (96 atoms): 221 s on 8 vCPUs (AMD EPYC).", "one route's r²SCAN+rVV10 relaxations and elastic bands in our DFT code, with starts and steps from PET-MAD (96 atoms): 1,011 s on 8 vCPUs (Intel Xeon).", "r²SCAN+rVV10 single points in our DFT code, with a search for lower electronic states and Bader charges (96 atoms): 1,055 s on 8 vCPUs (Intel Xeon).", "the phases, bands and saddle relaxed again in r²SCAN, in our DFT code, with steps from PET-MAD (96 atoms): 852 s on 8 vCPUs (Intel Xeon).", "r²SCAN single points in our DFT code, with a search for lower electronic states (96 atoms): 366 s on 8 vCPUs (Intel Xeon).", "the phases, bands and saddle relaxed again in PBEsol, in our DFT code, with steps from PET-MAD (96 atoms): 547 s on 8 vCPUs (AMD EPYC).", "PBEsol single points in our DFT code, with a search for lower electronic states (96 atoms): 60 s on 8 vCPUs (Intel Xeon).", "the phases, bands and saddle relaxed again in LDA, in our DFT code, with steps from PET-MAD (96 atoms): 935 s on 8 vCPUs (Intel Xeon).", "LDA single points in our DFT code, with a search for lower electronic states (96 atoms): 40 s on 8 vCPUs (AMD EPYC 9755).", "HSE06 single points in our DFT code, with a search for lower electronic states (96 atoms): 690 s on 16 vCPUs (Intel Xeon)."]}